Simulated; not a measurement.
{"formula": "PdGeTe", "space_group": "Pca2_1", "property": "electric field gradients and quadrupole couplings", "method": {"name": "r²SCAN", "program": "our DFT code", "known_error": "In our tests on 74 crystals, 83 quadrupole couplings of various elements lay typically 10% from the measured ones, and within 25% four times in five, though small ones can be far off."}, "notes": ["The gradients are for atoms at rest. Vzz is the tensor's principal value of largest size. A coupling is the size of eQVzz/h, for the isotope's tabulated quadrupole moment Q (Stone, IAEA, INDC(NDS)-0833, 2021).", "Spin–orbit coupling is left out, which can move the gradients at and beside Te. In our tests it moved some heavy elements' by next to nothing, and Bi's in Bi₂Se₃ by over half.", "The gradient at Pd is what is left of large parts that cancel. In our repeats of gradients over 0.3 × 10²¹ V/m² that passed our other checks, our DFT code's and VASP's sizes differed by over a quarter at 3 of 36 sites of Pd and 12 of 55 of Pt."], "caution": "Some of these results are doubtful; see the notes after them.", "values": {"sites": {"Pd": {"Vzz_1e21_V_per_m2": 2.05, "asymmetry": 0.43, "isotope": "105Pd", "quadrupole_coupling_size_MHz": 32.7, "highest_NQR_line_MHz": 9.49}, "Ge": {"Vzz_1e21_V_per_m2": 8.8, "asymmetry": 0.4, "Vzz_axis": "towards a neighbouring Te", "isotope": "73Ge", "quadrupole_coupling_size_MHz": 41.7, "highest_NQR_line_MHz": 6.86}, "Te": {"Vzz_1e21_V_per_m2": -4.16, "asymmetry": 0.38}}}, "structure": {"cell": {"a": 6.318, "b": 6.366, "c": 6.313}, "sites": [["Pd", "4a", 0.0156, 0.2301, 0], ["Ge", "4a", 0.1242, 0.1185, 0.3694], ["Te", "4a", 0.1221, 0.6382, 0.1161]], "relaxed_in": "r²SCAN", "starting_structure": "a calculated one, made by putting other elements into a structure from the Materials Project or the Crystallography Open Database and relaxing it with the learned potential PET-OMat"}, "ground_state": {"method": "r²SCAN", "program": "our DFT code", "energy_above_hull_meV_per_atom": 25, "magnetic_order": "none"}, "notes_on_the_results": {"notes": ["By Löwdin's projections, Ge's p orbital along the axis of Vzz holds 0.72 electrons, and the two across it 0.90 each on average. These counts move charge from anions to cations, so they compare only between sites with like neighbours, and to about 0.03 electron. In our tests an imbalance of under 0.2 electron followed the gradient poorly.", "At Pd and Te, a coarser mesh of k-points may change the gradient by up to a quarter, or by 0.04 × 10²¹ V/m² where it is small.", "The remaining notes are on the crystal's structure and ground state.", "The crystal lies 25 meV per atom above another structure of this formula, one built by analogy in space group Pbca."]}, "run_times": {"this_property": ["Our DFT code, r²SCAN single point with electric field gradients, 2 runs (12 atoms): 18 s (360 k-points) and 25 s (686 k-points) on 16 vCPUs (AMD EPYC).", "Our DFT code, r²SCAN single point (12 atoms, 360 k-points): 25 s on 16 vCPUs (AMD EPYC).", "Together these used 18 vCPU-minutes."]}}